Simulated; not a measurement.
{"formula": "SrMgP3O2N5", "space_group": "P2_1/c", "property": "point defect", "of": {"defect": "O vacancy", "site": ["O", "4e", 0.2788, 0.55, 0.4502]}, "method": {"name": "r²SCAN supercell at one k-point, searched from several starting structures in PBEsol, corrected for its size, and set against HSE06's band edges", "program": "VASP 6.6.1, with our DFT code for the band edges and the permittivity, and pydefect 0.10.1 for the correction", "known_error": "Seven anion vacancies' levels were 0.6 eV from measured ones on average; formation energies were 0.5 eV off for Schottky and Frenkel pairs, nearly all in halides, and a like calculation of neutral oxygen vacancies was 0.8 eV off."}, "notes": ["The remaining notes are on the crystal's structure and ground state.", "The gap in r²SCAN is typically 20 to 30% too narrow, by our tests."], "caution": "Some of these results are doubtful; see the notes after them.", "structure": {"cell": {"a": 6.942, "b": 6.622, "c": 13.954, "beta": 118.42}, "sites": [["Sr", "4e", 0.0188, 0.2457, 0.3935], ["Mg", "4e", 0.4797, 0.0065, 0.115], ["P", "4e", 0.2242, 0.2406, 0.7102], ["P", "4e", 0.2408, 0.7245, 0.9116], ["P", "4e", 0.4366, 0.5172, 0.1195], ["O", "4e", 0.2125, 0.0917, 0.1298], ["O", "4e", 0.2788, 0.55, 0.4502], ["N", "4e", 0.0142, 0.6997, 0.7992], ["N", "4e", 0.2295, 0.5822, 0.0029], ["N", "4e", 0.3243, 0.0239, 0.6971], ["N", "4e", 0.3911, 0.2046, 0.3381], ["N", "4e", 0.4478, 0.6889, 0.8898]], "relaxed_in": "r²SCAN", "starting_structure": "a calculated one from the Materials Project"}, "values": {"host_band_gap_eV": 5.62, "stable_charges": [2, 1, 0], "further_charges_may_be_stable": true, "transition_levels": [{"charges": "+2/+1", "above_valence_band_eV": 1.39, "below_conduction_band_eV": 4.22}, {"charges": "+1/0", "above_valence_band_eV": 1.42, "below_conduction_band_eV": 4.2}], "formation_energy_with_fermi_level_at_valence_band_top_eV": {"+2": -1.47, "+1": -0.07, "0": 1.35}, "formation_energy_with_fermi_level_in_mid_gap_eV": 1.35, "growth_for_these_energies": {"favours_the_defect": "most", "chemical_potentials_from_elements_at_0_K_eV": {"O": -4.18}, "in_equilibrium_with": ["solid SrP₂N₄ from the Materials Project", "solid Mg₄P₆ON₁₂ (structure by analogy)", "solid MgO from the Materials Project", "solid SrP₃ from the Materials Project"]}, "opposite_growth": {"chemical_potentials_from_elements_at_0_K_eV": {"O": -3.75}, "in_equilibrium_with": ["N₂ gas at 1000 K and 1 bar", "elemental P", "solid Sr₃(PO₄)₂ from the Materials Project", "solid Mg₃(PO₄)₂ from the Materials Project"], "adds_to_formation_energy_eV": 0.43}, "unpaired_electrons": {"+2": 0, "+1": 1, "0": 0}, "capture_of_a_carrier": {"charge_before": 1, "captures": "electron", "zero_phonon_line_eV": 4.2, "relaxation_energy_eV": 1.31, "mean_phonon_energy_meV": 85, "huang_rhys_factor": 15.5, "classical_barrier_to_nonradiative_capture_eV": 1.59, "emission_peak_if_radiative_eV": 2.89, "emission_width_at_300_K_eV": 0.81}}, "ground_state": {"method": "r²SCAN", "program": "our DFT code", "energy_above_hull_meV_per_atom": 0, "magnetic_order": "none"}, "notes_on_the_results": {"notes": ["Charges from +2 to −2 were calculated, in a supercell of 96 atoms whose images lie 9.6 Å apart. There, at one mean-value k-point, away from Γ, VASP relaxed ten defect structures with PBEsol, and then, with r²SCAN, the best at each charge that the defect held. A relaxation stops, often at its first step in the second functional, once it is predicted to gain under 4 meV more in the first or 8 meV in the second, and that gain is counted. One that runs out of steps may have up to 50 meV left. The size correction (after Kumagai and Oba) uses a static permittivity of 9.3 to 10.6 by axis. Of two sites it is on the one that is lowest at a charge of +2, by 0.90 eV in PBEsol. Its other charges were started only there, and on another site its levels may differ.", "Aligned by the mean electrostatic potential, HSE06's valence-band top lies 0.65 eV below r²SCAN's, and its conduction-band bottom 0.20 eV above r²SCAN's, whose gap is 4.77 eV with the supercell's settings. Unless it is said below, a deep level stays put while those edges move, so its depth changes by that edge's shift.", "At a charge of +2, its nearest P (at first 1.57 Å away) moves about 0.85 Å outwards. At a charge of +1, with one unpaired electron and 85% of the atoms' spin on one P and three N, its nearest P (at first 1.57 Å away) moves by under 0.05 Å on average. At a charge of 0, its nearest P (at first 1.57 Å away) moves about 0.2 Å inwards. At a charge of −2, its nearest P (at first 1.57 Å away) moves about 0.55 Å inwards.", "At a charge of +1 the defect can capture an electron from the conduction-band bottom, which frees 4.20 eV. The atoms then move, by 2.5 amu^½ Å in mass-weighted distance, and give 1.31 eV to phonons, so the emission peaks at 2.89 eV. Of that relaxation, 0.32 eV is the correction for the cell's size, mostly for the ions' polarisation beyond it. The motion and its forces are only those within the cell. By the forces that set off that motion, the phonons' mean energy is 85 meV, and so the Huang–Rhys factor is 15. That makes the band 0.78 eV wide at half its height in the cold, and 0.81 eV at 300 K. The two states' parabolas cross 1.6 eV up, which is the classical barrier to capture without light. Any error in HSE06's gap passes into these energies. Stiff modes rule the phonons' mean energy, so the Huang–Rhys factor is a lower bound. The electron is taken from its band's edge, though by this method it first traps itself in this crystal, by 0.66 eV, which would lower the zero-phonon line by as much. In our tests in GaN, this method's emission peaks were 0.15 to 0.9 eV too low.", "At a charge of −2, but for the move of the conduction-band bottom to HSE06's, electrons are bound hardly more deeply than in the perfect crystal, if at all, and may lie on the host. So that charge isn't counted. With the Fermi level at the conduction-band bottom, N on O's site and a distant vacancy of N together cost 2.9 eV less, so there this vacancy may turn into such a pair. Whether a charge more negative than 0 is stable isn't known, since that turns on an energy that this method can't give.", "These numbers aren't settled, and are only for information. With the Fermi level at the valence-band top, the formation energy came out at 6.67 eV at a charge of −1 and 11.85 eV at −2. Counted from the valence-band top, the runs put the level (0/−2) at 5.25 eV.", "N₂ and O₂ are taken as no richer than at 1000 K and 1 bar, and all else is at 0 K. With the Fermi level less than 0.73 eV above the valence-band top its energy is below zero, so it would form until it had pushed the Fermi level back.", "The charge +1 is stable by only 0.01 eV, which is within this method's error, so it may not be stable at all. HSE06 often makes so wide a gap too narrow, by a few tenths of an eV or, in the widest, by over 2 eV, so levels may lie further from one edge or both than is given, and one just inside the true gap may be missed. The edges' error also passes into the formation energies of charged states, and of those with a shallow or localised carrier."]}, "run_times": {"this_property": ["Our DFT code, r²SCAN single point (48 atoms, 18 k-points): 12 s on 16 vCPUs (Intel Xeon).", "Our DFT code, HSE06 single point with band energies (48 atoms, 8 k-points, bands at 1 k-point): 92 s on 16 vCPUs (AMD EPYC).", "Our DFT code, r²SCAN single point with band energies (48 atoms, 36 k-points, bands at 4 k-points): 18 s on 16 vCPUs (Intel Xeon).", "Our DFT code, r²SCAN DFPT Γ-point phonons, permittivity and Born charges with their ground state (48 atoms, 18 k-points, further k-points of its own for the field's response): 2.3 min on 16 vCPUs (AMD EPYC).", "pydefect, finite-size charge corrections, 14 runs: 2 to 4 s each on 4 vCPUs, summing to 33 s.", "Its runs, timed or not, include those on the perfect crystal, and any on an element, but not those behind its hull of competing phases."]}}